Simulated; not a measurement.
{"title": "A matched pair for the selective deposition of Ru: Ru(PhEt)(Et-chd), with BuSH as the inhibitor, on Cu(111) and on SiOCH", "precursor": "Ru(PhEt)(Et-chd) [(1-ethyl-1,4-cyclohexadiene)(ethylbenzene)ruthenium]", "inhibitor": "BuSH [butanethiol]", "co-reactant": "H₂ [hydrogen]", "series": ["Selective deposition: each precursor, after BuSH [butanethiol], on two surfaces. The first is bare Cu(111), and the second is methylated amorphous SiO₂ (a model of SiOCH), with 2.8 Si–CH₃ and 1.4 OH per nm²", "Selective deposition: Ru(PhEt)(Et-chd) [(1-ethyl-1,4-cyclohexadiene)(ethylbenzene)ruthenium], after each inhibitor, on two surfaces. The first is bare Cu(111), and the second is methylated amorphous SiO₂ (a model of SiOCH), with 2.8 Si–CH₃ and 1.4 OH per nm²"], "method": "Plane-wave PAW DFT, on periodic slabs. Learned potentials quenched any glass and proposed the poses and paths, and r²SCAN+rVV10 refined the lowest, so it gives the structures, bond lengths and charges. The other functionals' energies are single points on those structures, with hybrids only where the slab has a gap. A lower pose or path may exist, and only a few sorts of first reaction were searched. On a layer those were up to three sorts at what is left of the surface, and one attack on the inhibitor.", "known_errors": "Such calculations failed our test of whether they predict a measured selectivity. A kinetic rule, which we fixed beforehand, turned their energies into a call of growth on one surface, on the other, or with no selectivity. It was right for 22 of 50 published cases (44%), where always saying “no selectivity” is right for 25. Of the 25 selective cases it got 6 and had 3 backwards, and it called 9 of the other 25 selective. Where all the functionals agreed it was right for 19 of 38. On 24 further cases it got 11, as does that same guess. This tests the slabs, the energies and that rule together, and says nothing of any one energy's accuracy. The simpler comparisons of rates that are given here weren't tested themselves, and neither they nor the methods' agreement should be read as a forecast of whether or where a film grows. Each surface is one small, ideal patch, which is taken to stay as it is. A rate is that of the most reactive site that was found, however scarce, so a face with few such sites can seem as reactive as one with many. Steps, grain boundaries, dirt, later reactions, the precursor's decomposition in the gas and the growth of nuclei are left out, so a ratio of first steps' rates isn't a film's selectivity. This method's transition states missed our check against measurements: r²SCAN+rVV10 put 18 of 19, mostly of small molecules on silicon and metals, lower against the gas than experiments do, and was off by 0.38 eV on average (76% of their mean size, or 3.7 decades in a rate at 250 °C), and rev-vdW-DF2 by 0.30 eV (59%). A second check judged r²SCAN+rVV10's mean errors by pass marks that we fixed beforehand. Its measurements are mostly of small molecules, and its desorptions mostly of weakly bound ones, near 200 K. The 55 free-energy barriers to desorption from metals were 22% off, mostly too high, which passes, but is no better than guessing one value for all (rev-vdW-DF2 was 30% off, mostly too low, and misses). Without Au and Ag r²SCAN+rVV10's error is 32%, which would miss. The 31 on bare oxides and graphite were 18% off, which passes (rev-vdW-DF2 was 29% off, and misses). The 20 prefactors of desorption were 1.5 decades off, mostly too high, which only just passes, but is no better than guessing one value for all. The 16 free-energy barriers to a first reaction on metals were 26% off, mostly too low, which misses (rev-vdW-DF2 was 26% off, mostly too low, and misses). The 14 free-energy barriers to a layer's decomposition on metals were 51% off, mostly too high, which misses, and is no better than guessing one value for all (rev-vdW-DF2 was 50% off, and misses). The worst was four times too high, in a perfect layer that left its fragments no free site, and 3 more layers gave no value. The 10 chances that a precursor reacts at a collision were 4.2 decades off, too high in 8, which misses, and is no better than guessing one value for all (rev-vdW-DF2 was 4.0 decades off, too high in 8, and misses). About half of those references are our estimates from the dose that saturates a face, whereas the calculation is for its best site. The 12 chances that H₂ or CH₄ reacts at a collision with a metal were 1.6 decades off, too high in 12, which passes (rev-vdW-DF2 was 1.0 decades off, too high in 10, and passes). The 43 full layers' densities were 27% off, which misses. On metals the outcome was right for 42 of 43 molecules that react on heating, and 18 of 27 that leave whole, which misses. Another 5 of its slowest cases hadn't ended. No rate was checked for a precursor of Mo, Ru or Hf, on a native oxide, or for any precursor on a layer. The SiOCH slab may not be in its lowest form. ", "definitions": "Energies are electronic ones, in eV, with no zero-point term. A binding energy, a top and a reaction energy count from the surface and the molecule apart, and are negative where they lie lower. A reaction's top is its highest saddle, or what stands in for one, and its products may lie higher still. Its barrier is that top above the whole molecule's bound state, as it's given. No barrier was searched between that state and the gas or a path's start, so the desorption barrier is taken as the binding's size. A reaction's values are those of the site where its path was followed, and its product may lie lower at another. A table of the fastest reaction's rates takes each method's own fastest at each temperature. But on a layer each reaction's way in from the gas was followed too, and gives the top where it's the harder step. A layer's loss counts from the intact layer, with any co-reactant apart. It's that of one of the better-held molecules, so a weaker one may go sooner, and the last ones later. A method that has no value for it is given r²SCAN+rVV10's in the fates. Those and the uptakes are a freshly dosed layer's, before any co-reactant. A star marks what is bound to the surface, and ·H a molecule or ligand that has taken up a hydrogen.", "rates": {"about": "Rates are by transition-state theory, from each named method's energies on r²SCAN+rVV10's structures, with a value for each temperature. The spread is the range of the methods' logarithms. rev-vdW-DF2 and optB88-vdW are close kin, so their agreement shows little. Gases are ideal, with their translation, rigid rotation, symmetry number and spin. Calculated vibrations are r²SCAN+rVV10's harmonic ones, of the whole molecule and of the surface's light atoms that it engages. A small imaginary one counts as real, and any under 50 cm⁻¹ is raised to that. Estimated vibrations come from a rule of ours, which turns a gas's rigid motions into soft vibrations and is fitted to calculated ones, so their prefactors are only typical ones. On 919 calculated states, most of them outside that fit, it misses the free energy's thermal part by 12% on average (about 13-fold in a rate at 280 °C), and by far more with bulky ligands, so it's shifted to match a like calculated state where there is one. For a bulky precursor that is bonded or reacting on an insulator's layer, that shift instead comes from fits of ours to how tightly its structure is held, made on about 4,000 calculated states. With each face left out in turn, they miss those states' thermal part by 5% on average (about threefold in a rate at 250 °C). They're less sure in the most crowded states, and at a top that is no saddle. On a conductor's layer the same fits are used, and are less sure, since they were made on insulators. They're corrected there by half of their mean miss on the clean face, for that precursor or else for others. Every site is taken to cover 0.2 nm², to match the calculated one, to ignore its neighbours and to trap each molecule that strikes it while it's empty. Desorption follows from that by detailed balance. “At once” marks a constant over kT/h, about 10¹³ s⁻¹, where this theory fails and no spread is given. A reaction's rate is how fast an unreacted site is converted for good, if that were its only reaction. A product can fall back until its by-product leaves, or until a further step uses it up, which is assumed to take a second. Only the time that a site spends unreacted is counted, so a rate can exceed that step's. A layer's group that leaves as a molecule counts as lost only once it's in the gas. An H atom that splits off an arriving molecule on a metal is assumed not to return. The rate includes the wait for a molecule, so it can't exceed the collisions, and methods that all reach that limit may still differ on the barrier. Tunnelling, other conformers and a weakly bound molecule's free gliding are left out, so the spread isn't the whole error. These are single steps on an ideal face, and not rates of growth.", "celsius": [150, 250, 350], "pressures_Pa": {"precursor": 10, "inhibitor": 100, "co-reactant": 100}}, "surfaces": {"Cu(111)": {"is": "bare Cu(111)", "work_function_eV": {"r²SCAN+rVV10": 4.94}}, "SiOCH": {"is": "methylated amorphous SiO₂ (a model of SiOCH), with 2.8 Si–CH₃ and 1.4 OH per nm²", "note": "This is one patch of 1.5 nm² of one glass, whose sites differ from each other and from other patches'. It has strained small rings, and hollows about 5 Å deep. Its methyls are all on top, where a real low-k film also has them inside, and often pores.", "slab's_band_edges_from_the_vacuum_eV": {"r²SCAN+rVV10": {"highest_filled": -7.73, "lowest_empty": -1.43}, "HSE06-D3(BJ)": {"highest_filled": -8.57, "lowest_empty": -1.24}}}}, "precursor_on_the_clean_surfaces": {"Cu(111)": {"cell": "1.48 nm², 108 atoms before the gas, 3×3 k-points and 510 eV", "whole_molecule": {"held_by": "no bond or hydrogen bond, going by distances", "shortest_distances_Å": {"its H to the face's Cu": 1.99}, "bader_charge_of_the_bound_molecule_e": 0.04, "binding_energy_eV": {"r²SCAN+rVV10": -1.29, "rev-vdW-DF2": -0.93, "optB88-vdW": -1.11, "spread": "0.36 eV (28%)"}, "vibrations": "calculated", "desorption": {"log10_prefactor_per_second_at_250_C": 17.7, "log10_rate_constant_per_second": {"r²SCAN+rVV10": [2.9, 5.8, 7.7], "rev-vdW-DF2": [7.2, 9.3, 10.6], "optB88-vdW": [5.1, 7.5, 9.1], "spread": [4.3, 3.5, 2.9]}}}, "fastest_reaction_by_r²SCAN+rVV10_at_250_C": {"equation": "Ru(PhEt)(Et-chd) → Ru(PhEt)* + Et-chd*", "doubts": ["Some of these results are doubtful; see the notes after them."], "sort": "scission of its Ru–Et-chd bond", "lengths_at_its_top_Å": {"Ru–C, parting": 2.18}, "bader_charge_of_the_gas's_atoms_at_its_end_e": 0.18, "reaction_energy_eV": {"r²SCAN+rVV10": -1.99, "rev-vdW-DF2": -1.41, "optB88-vdW": -1.74, "spread": "0.58 eV (29%)"}, "vibrations": "calculated", "log10_prefactor_per_second_at_250_C": 14.5, "notes_on_the_results": {"doubts": ["One of its bonds parts where no saddle was located, so its saddle is that of another stage.", "Its saddle is very loose, or another motion's."]}}, "other_reactions": [{"equation": "Ru(PhEt)(Et-chd) → Ru(Et-chd)* + PhEt*", "doubts": ["Some of these results are doubtful; see the notes after them."], "r²SCAN+rVV10": {"reaction_energy_eV": -1.65}, "notes_on_the_results": {"doubts": ["Its saddle is very loose, or another motion's."]}}, {"equation": "Ru(PhEt)(Et-chd) → C₁₆H₂₁Ru* + H*, by C–H scission", "doubts": ["Some of these results are doubtful; see the notes after them."], "r²SCAN+rVV10": {"reaction_energy_eV": -0.73}, "notes_on_the_results": {"doubts": ["Another proposed path, which might be lower, came to nothing in DFT."]}}, {"equation": "Ru(PhEt)(Et-chd) → RuC₈H₁₂* + C₈H₁₀*", "doubts": ["Its top is the highest structure on the lowest way through all that DFT's search calculated, and may be no true saddle.", "Some of these results are doubtful; see the notes after them."], "r²SCAN+rVV10": {"reaction_energy_eV": -1.7}, "notes_on_the_results": {"doubts": ["Its reaction energy is that of a lower form of the product, to which no way was calculated."]}}]}}, "inhibitor_on_the_clean_surfaces": {"Cu(111)": {"cell": "0.88 nm², 64 atoms before the gas, 4×4 k-points and 510 eV", "whole_molecule": {"held_by": "1 bond between its S and the face's Cu", "shortest_distances_Å": {"its S to the face's Cu": 2.34}, "bader_charge_of_the_bound_molecule_e": 0.05, "binding_energy_eV": {"r²SCAN+rVV10": -1.14, "rev-vdW-DF2": -0.9, "optB88-vdW": -1.0, "spread": "0.24 eV (21%)"}, "vibrations": "calculated", "desorption": {"log10_prefactor_per_second_at_250_C": 17.3, "log10_rate_constant_per_second": {"r²SCAN+rVV10": [4.6, 7.0, 8.7], "rev-vdW-DF2": [7.4, 9.3, 10.6], "optB88-vdW": [6.3, 8.4, 9.9], "spread": [2.8, 2.3, 1.9]}}}, "fastest_reaction_by_r²SCAN+rVV10_at_250_C": {"equation": "BuSH → SBu* + H*, by S–H scission", "doubts": ["Some of these results are doubtful; see the notes after them."], "sort": "scission of its S–H bond", "lengths_at_its_top_Å": {"S–H, parting": 1.67}, "bader_charge_of_the_gas's_atoms_at_its_end_e": -0.68, "reaction_energy_eV": {"r²SCAN+rVV10": -1.89, "rev-vdW-DF2": -1.42, "optB88-vdW": -1.44, "spread": "0.47 eV (25%)"}, "vibrations": "calculated", "log10_prefactor_per_second_at_250_C": 13.1, "notes_on_the_results": {"doubts": ["Its reaction energy is that of a lower form of the product, to which no way was calculated."]}}, "other_reactions": [{"equation": "BuSH → SH* + C₄H₉*", "doubts": ["Some of these results are doubtful; see the notes after them."], "r²SCAN+rVV10": {"reaction_energy_eV": -1.34}, "notes_on_the_results": {"doubts": ["At 250 °C its product mostly falls back.", "Its reaction energy is that of a lower form of the product, to which no way was calculated."]}}]}, "SiOCH": {"cell": "1.45 nm², 109 atoms before the gas, 1×1 k-points and 540 eV", "whole_molecule": {"held_by": "1 hydrogen bond between its S and the face's H and 1 hydrogen bond between its H and the face's O", "shortest_distances_Å": {"its S to the face's H": 2.22, "its H to the face's O": 2.27}, "bader_charge_of_the_bound_molecule_e": 0.06, "binding_energy_eV": {"r²SCAN+rVV10": -0.76, "rev-vdW-DF2": -0.75, "optB88-vdW": -0.96, "HSE06-D3(BJ)": -0.87, "ωB97M-V": -0.77, "spread": "0.21 eV (28%)"}, "vibrations": "calculated", "desorption": {"log10_prefactor_per_second_at_250_C": 16.9, "log10_rate_constant_per_second": {"r²SCAN+rVV10": [9.3, 10.8, 11.7], "rev-vdW-DF2": [9.4, 10.8, 11.8], "optB88-vdW": [6.8, 8.8, 10.1], "HSE06-D3(BJ)": [7.9, 9.6, 10.8], "ωB97M-V": [9.1, 10.6, 11.6], "spread": [2.6, 2.0, 1.7]}}}, "fastest_reaction_by_r²SCAN+rVV10_at_250_C": {"equation": "OH* + BuSH → SBu* + H₂O", "sort": "condensation of its S–H with the face's O–H group", "lengths_at_its_top_Å": {"S–H, parting": 1.76, "Si–O, parting": 1.8, "H–O, forming": 1.11, "Si–S, forming": 2.4}, "reaction_energy_with_the_by_product_in_the_gas_eV": {"r²SCAN+rVV10": 0.29, "rev-vdW-DF2": 0.25, "optB88-vdW": 0.14, "HSE06-D3(BJ)": 0.13, "ωB97M-V": 0.24, "spread": "0.16 eV (55%)"}, "desorption_barrier_of_the_by_product_eV": {"r²SCAN+rVV10": 0.32, "rev-vdW-DF2": 0.26, "optB88-vdW": 0.31, "HSE06-D3(BJ)": 0.26, "ωB97M-V": 0.28, "spread": "0.06 eV (19%)"}, "vibrations": "calculated and estimated", "log10_prefactor_per_second_at_250_C": 11.5}, "other_reactions": [{"equation": "BuSH → SBu* + H*, by S–H scission, opening one of the face's Si–O bonds", "r²SCAN+rVV10": {"reaction_energy_eV": -0.4}, "notes_on_the_results": {"doubts": ["At 250 °C its product mostly falls back."]}}]}}, "inhibitor_layers": {"Cu(111)": {"form": "a layer of C₄H₉S from BuSH, held by S–Cu bonds (BuSH → C₄H₉S* + ½ H₂)", "molecules_in_the_cell": 9, "molecules_per_nm2": 6.1, "height_Å": 7.9, "bonds_to_the_face": {"S–Cu": {"for_each_molecule": 3.0, "mean_Å": 2.31}}, "share_of_the_face_hidden_from_above": 0.97, "widest_opening_from_above_Å": 0.4, "widest_opening_with_one_missing_Å": 2.2, "energy_of_adding_the_first_eV": {"r²SCAN+rVV10": -1.59, "rev-vdW-DF2": -1.2, "optB88-vdW": -1.23, "spread": "0.39 eV (25%)"}, "loss_by_heat": {"equation": "C₄H₉S* → C₄H₉* + S*", "doubts": ["Some of these results are doubtful; see the notes after them."], "reaction_energy_eV": {"r²SCAN+rVV10": 1.39, "rev-vdW-DF2": 1.29, "optB88-vdW": 1.25, "spread": "0.14 eV (10%)"}, "vibrations": "calculated and estimated", "log10_rate_of_crossing_its_top_per_molecule_per_second": {"r²SCAN+rVV10": [-5.1, -1.6, 0.7], "rev-vdW-DF2": [-3.7, -0.5, 1.7], "optB88-vdW": [-3.4, -0.3, 1.9], "spread": [1.7, 1.3, 1.2]}, "notes_on_the_results": {"doubts": ["By r²SCAN+rVV10 at 250 °C its product mostly falls back, so its rate of crossing is an upper limit on its decomposing by this path.", "In C₄H₉S* → C₄H₉* + S* nothing was followed to the gas. Its products lie where the path ended, which may be far above their lowest places. So the molecule may decompose nearly as fast as it crosses that top."]}}, "loss_by_H₂": {"equation": "C₄H₉S* + H₂ → BuSH + H*", "reaction_energy_with_the_by_product_in_the_gas_eV": {"r²SCAN+rVV10": 1.69, "rev-vdW-DF2": 1.47, "optB88-vdW": 1.7, "spread": "0.23 eV (14%)"}, "the_same_with_the_product_settled_to_a_lower_form_which_the_rates_do_not_use_eV": {"r²SCAN+rVV10": 1.4, "rev-vdW-DF2": 1.22, "optB88-vdW": 1.45, "spread": "0.23 eV (16%)"}, "vibrations": "calculated", "notes_on_the_results": {"doubts": ["This is of H₂'s binding. No bound state of the whole molecule was found."]}}}, "SiOCH": {"no_layer": "No layer was built, since by r²SCAN+rVV10 the whole molecule leaves within a second even at 100 °C, and no reaction that was found would leave a lasting product within an hour at 1 kPa and up to 400 °C."}}, "precursor_on_a_full_layer": {"Cu(111)": {"note": "These take the layer as given, though r²SCAN+rVV10 doesn't show it to stay at 350 °C.", "cell": "1.48 nm², with 234 atoms in the slab and its layer, 2×2 k-points and a cutoff of 510 eV", "not_searched": ["The clean face's reaction Ru(PhEt)(Et-chd) → RuC₈H₁₂* + C₈H₁₀* wasn't searched here.", "The clean face's reaction Ru(PhEt)(Et-chd) → C₁₆H₂₁Ru* + H*, by C–H scission wasn't searched here."], "whole_molecule": {"held_by": "no bond or hydrogen bond, going by distances", "shortest_distances_Å": {"its H to an inhibitor's H": 2.22}, "height_of_its_Ru_above_the_undisturbed_layer's_highest_heavy_atom_Å": 4.2, "bader_charge_of_the_bound_molecule_e": 0.0, "binding_energy_eV": {"r²SCAN+rVV10": -0.58, "rev-vdW-DF2": -0.56, "optB88-vdW": -0.85, "spread": "0.29 eV (50%)"}, "vibrations": "estimated", "desorption": {"log10_rate_constant_per_second": {"r²SCAN+rVV10": ["at once", "at once", "at once"], "rev-vdW-DF2": ["at once", "at once", "at once"], "optB88-vdW": [10.2, 12.0, 13.1]}}}}}, "precursor_on_a_layer_with_one_molecule_missing": {"Cu(111)": {"note": "These take the layer as given, though r²SCAN+rVV10 doesn't show it to stay at 350 °C.", "cell": "1.48 nm², with 220 atoms in the slab and its layer, 2×2 k-points and a cutoff of 510 eV", "not_searched": ["The clean face's reaction Ru(PhEt)(Et-chd) → RuC₈H₁₂* + C₈H₁₀* wasn't searched here.", "The clean face's reaction Ru(PhEt)(Et-chd) → C₁₆H₂₁Ru* + H*, by C–H scission wasn't searched here."], "whole_molecule": {"held_by": "no bond or hydrogen bond, going by distances", "shortest_distances_Å": {"its H to an inhibitor's H": 2.19}, "height_of_its_Ru_above_the_undisturbed_layer's_highest_heavy_atom_Å": 2.9, "bader_charge_of_the_bound_molecule_e": 0.01, "binding_energy_eV": {"r²SCAN+rVV10": -0.68, "rev-vdW-DF2": -0.6, "optB88-vdW": -0.92, "spread": "0.32 eV (47%)"}, "vibrations": "estimated", "desorption": {"log10_rate_constant_per_second": {"r²SCAN+rVV10": [12.3, "at once", "at once"], "rev-vdW-DF2": ["at once", "at once", "at once"], "optB88-vdW": [9.5, 11.3, 12.6]}}}}}, "comparison": {"about": "These are calculated steps on ideal slabs, and no forecast of whether or where a film grows, even where the methods agree. A rule that we built on such steps called 22 of 50 published cases of selective deposition rightly (44%), where always saying “no selectivity” gets 25. What follows comes from the same states as the rates above. The precursor's uptake is how often an empty site gains it for at least a second. Where the bound molecule stays that long, every collision is assumed to count, less any that a calculated saddle before that state turns back. Otherwise it's the collisions times the chance of its likeliest reaction that leaves its central atom there. It has a range where a product can fall back or carry that atom off, or where the whole molecule, if it ignored its neighbours, would fill most sites but leaves within a second, as the further step that uses that state up takes a second or no time. Where r²SCAN+rVV10 has a by-product leave within that second, its calculated exit is the further step, and gives no range. By our own criterion the inhibitor stays where a lone molecule takes the layer's form within 100 s at 100 Pa, and then can't return to the gas within a second. A form that loses an H to a metal, or an acidic one to a bare metallic nitride's N or a metal's adsorbed O (whose hop to the metal is assumed), stays instead unless it's over 0.2 eV uphill in free energy, with that H adsorbed or gone as H₂ at 0.1 Pa, and always where we lack the H's energy. The layer is then taken to be complete, unless heat removes one of its molecules, or takes one over the top of a scission on a metal (other than a β hydrogen's), within a second, which may only thin it, and the precursor then has no rate. Nor has it where a form that wouldn't last crosses such a top, or loses one of two fragments other than H, sooner than it returns to the gas. Otherwise, where no form stays the surface is taken to be clean, though a few molecules may still break there, and where only another form does, whose layer wasn't calculated, the precursor has no rate. A layer is full by our own cut-off on what a further molecule gains, and a missing molecule's site is as it was before the inhibitor came. Further bonds, cross-links and reactions of a molecule's leftover ligands are left out, and only a few sorts of loss were searched. A form that has given off a by-product is assumed not to return, though on a hydroxylated oxide it might, by taking a neighbouring OH's proton.", "the_inhibitor's_fate": {"Cu(111)": {"r²SCAN+rVV10": ["stays", "stays", "may decompose"], "rev-vdW-DF2": ["stays", "stays", "may decompose"], "optB88-vdW": ["stays", "stays", "thins or decomposes"]}, "SiOCH": {"r²SCAN+rVV10": ["reacts too slowly to stay", "reacts too slowly to stay", "reacts too slowly to stay"], "rev-vdW-DF2": ["reacts too slowly to stay", "reacts too slowly to stay", "reacts too slowly to stay"], "optB88-vdW": ["reacts too slowly to stay", "reacts too slowly to stay", "reacts too slowly to stay"], "HSE06-D3(BJ)": ["reacts too slowly to stay", "reacts too slowly to stay", "reacts too slowly to stay"], "ωB97M-V": ["reacts too slowly to stay", "reacts too slowly to stay", "reacts too slowly to stay"]}}, "log10_of_the_precursor's_uptake_on_Cu(111)_over_that_on_SiOCH": {"without the inhibitor": {"r²SCAN+rVV10": ["11.5 to 13.6", "10.0 to 14.1", "8.8 to 14.5"], "rev-vdW-DF2": ["8.1 to 10.7", "6.4 to 11.0", "5.4 to 11.5"], "optB88-vdW": ["7.3 to 9.3", "6.5 to 10.7", "5.1 to 10.8"], "spread": [4.3, 3.6, 3.7]}}, "at_250_C": {"the inhibitor": "By r²SCAN+rVV10, on Cu(111) the inhibitor stays, and on SiOCH it reacts too slowly to stay. On Cu(111) heat breaks up a better-held molecule of the layer in very roughly 10^2 s (C₄H₉S* → C₄H₉* + S*, +1.4 eV), though its fragments lie so high, where its path ended, that they would nearly always rejoin. What that leaves can differ from the calculated gap.", "without the inhibitor": "By r²SCAN+rVV10, on Cu(111) the precursor is taken up by reacting (Ru(PhEt)(Et-chd) → Ru(PhEt)* + Et-chd*), at about 10^3 s⁻¹. On Cu(111) part of that reaction's way has no calculated top, so the rate may be too high. On SiOCH the precursor is taken up by reacting (O–H* + Ru(PhEt)(Et-chd) → O–Ru(PhEt)(Et-chd·H)* (one of its paths)), at under 10^-10 s⁻¹, or at about 10^-7 s⁻¹ if the product of another path (O–H* + Ru(PhEt)(Et-chd) → O–Ru(Et-chd)(PhEt·H)*), which can fall back, is used up at once. On SiOCH that reaction may have an easier way than the one that is given, so the rate may be too low. On SiOCH the uptake leaves out one more reaction, which has no sound top, and is probably slower. Its calculated uptake is at least tenfold faster on Cu(111) by all 3 methods."}}, "run_times": {"about": "Measured hours of all the calculations that this pair draws on, most of which other records share. A card is a GPU.", "programs": ["dft", "dft", "PET-MAD-S 1.6.0", "dft-python", "simple-dftd3 1.7"], "r²SCAN+rVV10": {"core_hours": 3910.36, "card_hours": 0.97}, "rev-vdW-DF2": {"core_hours": 342.84}, "optB88-vdW": {"core_hours": 449.34}, "HSE06-D3(BJ)": {"core_hours": 0.08, "card_hours": 0.11}, "ωB97M-V": {"core_hours": 0.23, "card_hours": 0.24}, "searches, and other runs": {"core_hours": 1263.07, "card_hours": 0.26}}}